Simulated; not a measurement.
{"formula": "Tm2In", "space_group": "P6_3/mmc", "property": "optical response and colour of a metal", "method": {"name": "r²SCAN", "program": "our DFT code", "known_error": "In our tests on 21 metals, its reflectance near 633 nm missed the measured one by 4 percentage points in the median, but by 19 to 28 in copper, TiN and AuAl₂, and in an earlier test by 38 in VN."}, "notes": ["The spectrum is that of independent particles, without local fields or spin–orbit coupling. The free electrons' damping isn't calculated, but taken as 0.1 eV. The transitions between bands are smeared by 0.1 eV, and their lifetimes, which would smooth peaks and dips, are left out.", "A reflectance is a flat surface's at normal incidence, and the colour is that of its mirror reflection in daylight. They and ε are means over polarisations. The film is free-standing and has that mean ε, and the sunlight is AM1.5G. The sphere is far smaller than the wavelength, and a value for a range is a mean over photon energy.", "These are the figures of the magnetic order that is given, and can change much with that order. The plasma energy and colour can be far off if the moments are false. The 4f electrons of Tm are held in the core, so every transition from or to them is missing.", "The lowest plasmon is taken as the first energy at which ε₁ rises through zero with an ε₂ under 2, or under 5 if that zero is sharp. The strongest peak of energy loss can lie far higher. Over 8 eV ε₁ often grazes zero, so the plasmon can be many eV wide, and another zero could have counted. Its energy hasn't been tested against measurement.", "The remaining notes are on the crystal's structure and ground state.", "Tm is calculated as trivalent, with its 4f electrons held in the core, so their moment and levels are left out. Its PAW file is pslibrary's, regenerated with an added f projector that was set by agreement with VASP."], "caution": "The crystal's structure or ground state is in some doubt; see the notes after the results.", "values": {"unscreened_plasma_energy_of_free_electrons_eV": 3.23, "least_unscreened_plasma_energy_over_polarisations_eV": 2.87, "polarisation_of_plasmon_and_onset": "along c", "lowest_plasmon_eV": 13.27, "interband_onset_eV": null, "reflectance_percent": {"450 nm": 44, "550 nm": 48, "633 nm": 56, "650 nm": 57}, "permittivity_at_633_nm": {"ε1": -4.0, "ε2": 16}, "interband_ε2": {"0.5 eV": 24, "0.75 eV": 17, "1 eV": 23, "1.25 eV": 32, "1.5 eV": 31, "2 eV": 15, "3 eV": 10, "5 eV": 7.9}, "plasmonic_quality_−ε1/ε2_at_633_nm": 0.25, "colour_CIELAB": {"L*": 76, "a*": 4, "b*": 6, "C*": 7}, "sunlight_absorbed_by_an_opaque_piece_percent": 46, "daylight_through_a_10_nm_film_percent": 32, "width_of_hyperbolic_range_eV": 0.0, "absorption_of_a_small_sphere_in_water_um2_per_um3": {"400 to 700 nm": 20, "700 to 1350 nm": 4.5}, "mean_interband_ε2_from_800_to_2500_nm": 25}, "structure": {"cell": {"a": 5.282, "c": 6.619}, "sites": [["Tm", "2a", 0, 0, 0], ["Tm", "2c", "1/3", "2/3", 0.25], ["In", "2d", "1/3", "2/3", 0.75]], "relaxed_in": "r²SCAN", "starting_structure": "a measured one from the Crystallography Open Database"}, "ground_state": {"method": "r²SCAN", "program": "our DFT code", "energy_above_hull_meV_per_atom": 0, "magnetic_order_without_4f_moments": "ferromagnetic", "kind_of_order_is_decided_in_this_method": false}, "notes_on_the_results": {"notes": ["The free electrons' plasma energy is 3.23 eV (2.9 across c and 3.9 along c). The plasmon is given for light polarised along c, where the crystal conducts best. That polarisation's ε₁ first rises through zero at 0.75 eV, but with an ε₂ of 22 that is too damped to count as a plasmon. The lowest zero that is sharp, or has little loss, is the plasmon at 13.27 eV.", "Up to 8 eV, the mean ε₂ of the transitions between bands has local peaks of 32 at 1.4 eV and 5.4 at 6.8 eV. For light polarised along c, the ε₂ of the transitions between bands is already over 1 at 0.3 eV, the lowest energy that is looked at, so no onset is given. A clear window, in which it stays under 1 just above the plasmon, is looked for only where the plasmon lies under 5 eV.", "At 633 nm, depending on the polarisation, it reflects 56% across c and 54% along c, a contrast of 2 points.", "The absorption of a small sphere of it in water has no strong, clear peak between 0.5 and 5 eV, but rises to 67 μm² per μm³ by 5 eV. The sphere's plasmon needs ε₁ near −3.5 and a small ε₂.", "From 2.49 eV to 3.16 eV, ε₁ is negative for one polarisation and positive for another, and that is the widest of several such stretches. But to count as hyperbolic it has to be larger in size than ε₂ in both, and no such range is 0.05 eV wide. Within that stretch it comes nearest at 3.00 eV, where ε is −0.41 + 11i across c and 1.1 + 7.7i along c.", "The remaining notes are on the crystal's structure and ground state.", "The magnetic order is undecided, since the lowest states are too close to rank with confidence. DFT often gives a metal weak moments, outside its 4f shells, that the real one lacks, so this one's may not be real."]}, "run_times": {"this_property": ["Our DFT code, r²SCAN single point with independent-particle optics (6 atoms, 800 k-points, 65 empty bands, spin-polarised): 15 min on 4 vCPUs (AMD EPYC)."]}}